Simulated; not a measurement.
{"formula": "C5H7N3S", "space_group": "P2_1/c", "property": "electric field gradients and quadrupole couplings", "method": {"name": "r²SCAN+rVV10", "program": "dft", "known_error": "In our tests on 74 crystals, 83 quadrupole couplings of various elements lay typically 10% from the measured ones, and within 25% four times in five, though small ones can be far off."}, "notes": ["The gradients are for atoms at rest. Vzz is the tensor's principal value of largest size. A coupling is the size of eQVzz/h, for the isotope's tabulated quadrupole moment Q (Stone, IAEA, INDC(NDS)-0833, 2021). A site's number counts its element's sites in the structure's order.", "Our tests had no ²H, and no ¹⁴N in a molecule. Where water or a CH₃, NH₃ or NH₄ group turns, a measured coupling is an average, and can be far smaller.", "The remaining notes are on the crystal's structure and ground state.", "In a crystal of molecules, the gap in r²SCAN+rVV10 was typically 35 to 45% narrower than by G₀W₀ in our tests."], "caution": "Some of these results are doubtful; see the notes after them.", "structure": {"cell": {"a": 6.804, "b": 12.567, "c": 9.223, "beta": 128.21}, "sites": [["C", "4e", 0.0747, 0.2296, 0.2815], ["C", "4e", 0.25, 0.132, 0.9862], ["C", "4e", 0.3347, 0.5193, 0.1808], ["C", "4e", 0.3437, 0.6347, 0.138], ["C", "4e", 0.4069, 0.529, 0.6864], ["H", "4e", 0.1025, 0.5149, 0.4047], ["H", "4e", 0.1572, 0.6699, 0.0506], ["H", "4e", 0.2331, 0.0263, 0.5522], ["H", "4e", 0.2318, 0.5127, 0.2355], ["H", "4e", 0.318, 0.5362, 0.7525], ["H", "4e", 0.4206, 0.6089, 0.6469], ["H", "4e", 0.4291, 0.6443, 0.0704], ["N", "4e", 0.0553, 0.141, 0.2342], ["N", "4e", 0.0762, 0.1704, 0.8171], ["N", "4e", 0.2417, 0.0298, 0.0149], ["S", "4e", 0.4827, 0.2166, 0.155]], "relaxed_in": "r²SCAN+rVV10", "starting_structure": "a measured one from the Crystallography Open Database"}, "values": {"sites": {"C1": {"Vzz_1e21_V_per_m2": -3.05, "asymmetry": 0.15}, "C2": {"Vzz_1e21_V_per_m2": 2.16, "asymmetry": 0.34}, "C3": {"Vzz_1e21_V_per_m2": -1.02, "asymmetry": 0.64}, "C4": {"Vzz_1e21_V_per_m2": 3.15, "asymmetry": 0.21}, "C5": {"Vzz_1e21_V_per_m2": 3.32, "asymmetry": 0.16}, "H1": {"Vzz_1e21_V_per_m2": 2.85, "asymmetry": 0.18, "isotope": "2H", "quadrupole_coupling_size_MHz": 0.197, "highest_NQR_line_MHz": 0.156}, "H2": {"Vzz_1e21_V_per_m2": 2.75, "asymmetry": 0.04, "isotope": "2H", "quadrupole_coupling_size_MHz": 0.19, "highest_NQR_line_MHz": 0.144}, "H3": {"Vzz_1e21_V_per_m2": 2.67, "asymmetry": 0.02, "isotope": "2H", "quadrupole_coupling_size_MHz": 0.185, "highest_NQR_line_MHz": 0.139}, "H4": {"Vzz_1e21_V_per_m2": 2.76, "asymmetry": 0.02, "isotope": "2H", "quadrupole_coupling_size_MHz": 0.191, "highest_NQR_line_MHz": 0.144}, "H5": {"Vzz_1e21_V_per_m2": 2.62, "asymmetry": 0.07, "isotope": "2H", "quadrupole_coupling_size_MHz": 0.181, "highest_NQR_line_MHz": 0.139}, "H6": {"Vzz_1e21_V_per_m2": 2.71, "asymmetry": 0.06, "isotope": "2H", "quadrupole_coupling_size_MHz": 0.187, "highest_NQR_line_MHz": 0.143}, "H7": {"Vzz_1e21_V_per_m2": 2.73, "asymmetry": 0.04, "isotope": "2H", "quadrupole_coupling_size_MHz": 0.188, "highest_NQR_line_MHz": 0.143}, "N1": {"Vzz_1e21_V_per_m2": -4.0, "asymmetry": 0.47, "Vzz_axis": "towards a neighbouring C", "isotope": "14N", "quadrupole_coupling_size_MHz": 1.98, "highest_NQR_line_MHz": 1.71}, "N2": {"Vzz_1e21_V_per_m2": 7.11, "asymmetry": 0.14, "Vzz_axis": "at 28° to its shortest bond (to C)", "isotope": "14N", "quadrupole_coupling_size_MHz": 3.52, "highest_NQR_line_MHz": 2.76}, "N3": {"Vzz_1e21_V_per_m2": -6.74, "asymmetry": 0.41, "Vzz_axis": "at 90° to the line to its nearest atom, an H", "isotope": "14N", "quadrupole_coupling_size_MHz": 3.33, "highest_NQR_line_MHz": 2.84}, "S": {"Vzz_1e21_V_per_m2": -21.4, "asymmetry": 0.87, "isotope": "33S", "quadrupole_coupling_size_MHz": 35.9, "highest_NQR_line_MHz": 20.1}}}, "ground_state": {"method": "r²SCAN+rVV10", "program": "dft", "energy_above_hull_meV_per_atom": 197, "magnetic_order": "none"}, "notes_on_the_results": {"notes": ["By Löwdin's projections, N1's p orbital along the axis of Vzz holds 1.44 electrons, and the two across it 1.23 each on average; N2's p orbital along the axis of Vzz holds 1.11 electrons, and the two across it 1.47 each on average; N3's p orbital along the axis of Vzz holds 1.56 electrons, and the two across it 1.24 each on average. These counts move charge from anions to cations, so they compare only between sites with like neighbours, and to about 0.03 electron. In our tests such counts followed large changes of a gradient, but not always those of about 10%.", "Where the asymmetry is near 1, Vzz's sign and axis say little."]}, "run_times": {"this_property": ["r²SCAN+rVV10 single point with electric field gradients (64 atoms, 60 k-points): 26 s on 16 vCPUs (Intel Xeon).", "r²SCAN+rVV10 single point (64 atoms, 60 k-points): 45 s on 16 vCPUs (Intel Xeon).", "Together these used 19 vCPU-minutes."]}}